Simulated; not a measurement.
{"formula": "Na3Ba3Bi2As", "space_group": "P-62m", "property": "band gap", "method": {"name": "HSE06, without phonons or spin–orbit coupling, but for the values that name the coupling", "program": "dft", "known_error": "In our tests on 56 compounds of Tl, Pb or Bi, HSE06 without spin–orbit coupling missed the measured gap by 0.5 eV on average, and was usually too wide."}, "notes": ["The change that spin–orbit coupling makes to the gap is from HSE06 made self-consistent with it.", "In our tests on 16 gaps under 4 eV, HSE06 with the coupling was 0.2 eV narrower than measured on average, and it can be 1 eV narrower in an ionic crystal.", "The remaining notes are on the crystal's structure and ground state.", "The ground state's two gaps alone don't show whether spin–orbit coupling has inverted the bands."], "caution": "Some of these results are doubtful; see the notes after them.", "values": {"band_gap_eV": 0.89, "gap_type": "direct", "valence_top_at": "Γ", "conduction_bottom_at": "Γ", "least_direct_gap_eV": 0.89, "band_gap_with_spin_orbit_eV": 0.59, "least_direct_gap_with_spin_orbit_eV": 0.59}, "structure": {"cell": {"a": 8.454, "c": 5.019}, "sites": [["Na", "3f", 0.2327, 0, 0], ["Ba", "3g", 0.6017, 0, 0.5], ["Bi", "2c", "1/3", "2/3", 0], ["As", "1b", 0, 0, 0.5]], "relaxed_in": "r²SCAN+rVV10", "starting_structure": "a calculated one from the Open Quantum Materials Database"}, "ground_state": {"method": "r²SCAN+rVV10", "program": "dft", "energy_above_hull_meV_per_atom": 21, "band_gap_eV": 0.82, "band_gap_with_spin_orbit_eV": 0.57, "magnetic_order": "none"}, "notes_on_the_results": {"notes": ["In so narrow a gap the coupling may have inverted the bands, which this calculation doesn't check."]}, "run_times": {"this_property": ["HSE06 single point with band energies, 3 runs (9 atoms, bands at 2 k-points): from 9 s (16 k-points) to 69 s (96 k-points) on 16 vCPUs, summing to 1.7 min.", "HSE06+SOC single point (9 atoms, 36 k-points): 2.7 min on 16 vCPUs (Intel Xeon).", "Together these used 71 vCPU-minutes."]}}